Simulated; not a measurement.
{"formula": "MgB4", "space_group": "Pnma", "property": "relaxed structure and ground state", "method": {"name": "r²SCAN", "program": "dft", "in_general": "The crystal is relaxed with density functional theory in a plane-wave PAW code, using r²SCAN, a meta-GGA functional, with spin. DFT starts from a learned potential's guess (PET-MAD or PET-OMat) where that lies near the starting structure, and from the starting structure too where the guess goes far. A few collinear magnetic orders are tried wherever a moment survives, and the relaxation keeps the starting symmetry unless such an order lowers it. All this is at 0 K, for perfectly ordered crystals, without zero-point energy, spin–orbit coupling, a Hubbard U or long-range dispersion forces."}, "values": {"volume_Å3_per_atom": 8.88, "density_g_per_cm3": 2.53, "formation_energy_eV_per_atom": -0.175, "cohesive_energy_eV_per_atom": 5.47, "band_gap_eV": 0.45, "least_direct_gap_eV": 0.87, "magnetic_order": "none"}, "structure": {"cell": {"a": 5.484, "b": 4.38, "c": 7.398}, "sites": [["Mg", "4c", 0.0431, 0.25, 0.1387], ["B", "4c", 0.0521, 0.25, 0.6478], ["B", "4c", 0.2214, 0.25, 0.8477], ["B", "8d", 0.1328, 0.0581, 0.4372]], "relaxed_in": "r²SCAN", "starting_structure": "a measured one from the Crystallography Open Database", "before_relaxation": {"space_group": "Pnma", "cell": {"a": 5.464, "b": 4.428, "c": 7.472}, "sites": [["Mg", "4c", 0.051, 0.25, 0.136], ["B", "4c", 0.059, 0.25, 0.646], ["B", "4c", 0.225, 0.25, 0.843], ["B", "8d", 0.13, 0.058, 0.434]]}}, "measured": ["Measured at an unlisted temperature: a = 5.464 Å, b = 4.428 Å and c = 7.472 Å (Comptes Rendus Hebdomadaires des Seances de l'Academie des Sciences, Serie C, Sciences Chimiques 275, 41, 1972; COD 1511477). The relaxed volume is 1.7% smaller. In the measured cell, the relaxed fractional coordinates put every atom within 0.05 Å of its measured place."], "notes_on_the_results": {"notes": ["Relaxed MgB₄: space group Pnma, 20 atoms in the primitive cell, 8.88 Å³ per atom, 2.53 g/cm³", "Neighbours: Mg has 11 B at 2.36 to 2.75 Å [2 more B at 2.98 Å]. B1 has 6 B at 1.75 to 1.82 Å and 2 Mg at 2.75 Å. B2 has 4 B (2 at 1.70, 1 at 1.75 and 1 at 1.81 Å) and 3 Mg (1 at 2.36 and 2 at 2.63 Å). B3 has 5 B at 1.68 to 1.82 Å and 3 Mg (1 at 2.41, 1 at 2.47 and 1 at 2.68 Å). The shortest Mg–Mg distance is 3.04 Å.", "Formation energy: −0.175 eV per atom, from hcp Mg (space group P6_3/mmc) and α-rhombohedral B (space group R-3m).", "Cohesive energy: 5.47 eV per atom, from free atoms. The elements' own are Mg 1.71, B 6.19.", "Magnetism: no moments survive from a start with parallel spins.", "Band gap (r²SCAN): 0.45 eV, indirect, from Γ to a point near k = (0.34, 0, 0.47). The least direct gap is 0.87 eV, at a point near k = (0, 0, 0.13). Here k is in the reciprocal axes of the conventional cell."]}, "run_times": {"this_calculation": ["r²SCAN single point, 2 runs (20 atoms): 14 s (48 k-points, spin-polarised) and 14 s (224 k-points) on 4 vCPUs (AMD EPYC).", "r²SCAN relaxation (20 atoms, 96 k-points, 8 steps): 5 s on 16 vCPUs (AMD EPYC).", "r²SCAN single point with band energies (20 atoms, 120 k-points, bands at 151 k-points): 10 s on 16 vCPUs (AMD EPYC).", "r²SCAN single point with band energies (20 atoms, 120 k-points, bands at 21 k-points): 10 s on 4 vCPUs (AMD EPYC).", "Together these used 6.5 vCPU-minutes."]}}